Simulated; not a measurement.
{"formula": "La2FeNiSi4", "space_group": "Amm2", "property": "plasma frequency and Fermi velocity", "method": {"name": "r²SCAN", "program": "The DFT code and BoltzTraP2 26.3.1", "known_error": "In our tests on 28 metals, its plasma frequencies missed the measured ones by 13% in the median and were mostly too high, most of all in the magnets Fe and FeSn, at 1.7 and 2.6 times the measured."}, "notes": ["BoltzTraP2 interpolated the bands from 1514 irreducible k-points. The sums over the Fermi surface are at 300 K, without spin–orbit coupling. The plasma frequency is Drude's, unscreened. All electrons are taken to have one mean free path λ, which isn't calculated. Correlations that make electrons heavier are left out.", "These are the figures of the magnetic order that is given, and can change much with that order.", "The remaining notes are on the crystal's structure and ground state.", "r²SCAN puts the magnetic metals Cr, Fe and Co too low in energy beside many of their compounds, so one that has been made can seem unstable, most of all where that element is among its competing phases.", "r²SCAN can give a metal moments that are too large, or that the real one lacks, and can choose the wrong order."], "structure": {"cell": {"a": 4.085, "b": 4.226, "c": 16.977}, "sites": [["La", "2a", 0, 0, 0], ["La", "2b", 0.5, 0, 0.2125], ["Fe", "2a", 0, 0, 0.3558], ["Ni", "2b", 0.5, 0, 0.8564], ["Si", "2a", 0, 0, 0.6434], ["Si", "2a", 0, 0, 0.7926], ["Si", "2b", 0.5, 0, 0.4198], ["Si", "2b", 0.5, 0, 0.5679]], "relaxed_in": "r²SCAN", "starting_structure": "a calculated one from the Open Quantum Materials Database"}, "values": {"plasma_frequency_eV": 2.05, "rms_fermi_velocity_1e5_m_per_s": 2.35, "resistivity_times_mean_free_path_1e-16_ohm_m2": 31.4, "lowest_plasma_frequency_eV": 2.02, "highest_plasma_frequency_eV": 2.1, "resistivity_times_mean_free_path_along_best_axis_1e-16_ohm_m2": 30.0, "resistivity_times_mean_free_path_along_worst_axis_1e-16_ohm_m2": 32.2}, "ground_state": {"method": "r²SCAN", "program": "dft", "energy_above_hull_meV_per_atom": 38, "magnetic_order": "antiferromagnetic"}, "notes_on_the_results": {"notes": ["The plasma frequency is 2.10 eV along a, 2.03 along b and 2.02 along c, with a root mean square of 2.05. On their own k-mesh, these sums have 0.53 states per eV and atom at the Fermi level.", "The resistivity times λ is 30.0 × 10⁻¹⁶ Ω m² along c, 31.9 along b and 32.2 along a, with a harmonic mean of 31.4."]}, "run_times": {"this_property": ["r²SCAN single point with band energies, 9 runs (16 atoms, 288 k-points, spin-polarised): from 71 s (bands at 86 k-points) to 2.7 min (bands at 320 k-points) on 16 vCPUs (AMD EPYC), summing to 19 min.", "BoltzTraP2, band interpolation and Boltzmann transport, 4 runs (16 atoms, 14 bands): from 3 s (86 irreducible k-points) to 11 s (1,514 irreducible k-points) on 4 vCPUs (AMD EPYC), summing to 22 s.", "Together these used 5.1 vCPU-hours."]}}